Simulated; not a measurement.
{"formula": "K4NaCe3O8", "space_group": "R-3m", "property": "Bader charges", "method": {"name": "r²SCAN+U (U = 1 eV on Ce), with Bader's analysis of the density", "program": "our DFT code", "known_error": "In our tests on over 100 crystals, our DFT code's and VASP's mean charges of an element differed by 0.01 e in the median, and by about 0.3 e at most, in perchlorates, where our DFT code's match a calculation with all the electrons."}, "notes": ["A Bader charge is not an oxidation state: in a salt it's usually smaller, and in an alloy it also counts how the atoms share the space.", "Our own script averages the atoms' charges, and gives any maximum of the density on a bond between two like atoms of a non-metal or metalloid to those atoms.", "Electrons between the atoms, as in an electride, count as an atom's unless the density has a maximum there.", "The remaining notes are on the crystal's structure and ground state.", "r²SCAN+U can choose the wrong magnetic order, or give one to a crystal that really has none."], "caution": "The crystal's structure or ground state is in some doubt; see the notes after the results.", "values": {"mean_charges_e": {"K": 0.81, "Na": 0.87, "Ce": 2.23, "O": -1.35}, "mean_basin_volumes_Å3": {"K": 19.3, "Na": 8.7, "Ce": 16.9, "O": 16.8}}, "structure": {"cell": {"a": 7.13, "c": 18.503}, "sites": [["K", "3a", 0, 0, 0], ["K", "9e", 0.5, 0, 0], ["Na", "3b", 0, 0, 0.5], ["Ce", "9d", 0.5, 0, 0.5], ["O", "6c", 0, 0, 0.2321], ["O", "18h", 0.1527, 0.8473, 0.104]], "relaxed_in": "r²SCAN+U (U = 1 eV on Ce)", "starting_structure": "a calculated one from the Alexandria database"}, "ground_state": {"method": "r²SCAN+U", "program": "our DFT code", "energy_above_hull_meV_per_atom": 23, "magnetic_order": "ferromagnetic", "kind_of_order_is_decided_in_this_method": false}, "notes_on_the_results": {"notes": ["The remaining notes are on the crystal's structure and ground state.", "The magnetic order is undecided, since the lowest states are too close to rank with confidence.", "The ground state's Fermi level lies less than 0.1 eV above a gap of about 2.3 eV, with 1 electron between them for every 16 atoms, and about 0.1 eV below a gap of about 0.7 eV, with 2 holes between them for every 16 atoms.", "The crystal comes out as a metal with its U, which suits insulators: a U favours moments, and an order of charges or orbitals that would open a gap can be missed."]}, "run_times": {"this_property": ["Our DFT code, r²SCAN+U single point with Bader charges (16 atoms, 1,024 k-points, spin-polarised): 72 s on 16 vCPUs (AMD EPYC)."]}}